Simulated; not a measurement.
{"reaction": "W(OMe)6 → W(OMe)5 + OMe", "what": "Loss of OMe from hexamethoxotungsten as a radical, in the gas", "ligands": {"OMe": "methoxo"}, "about": "Each species is calculated as one uncharged molecule in vacuum, in its lowest form found, whatever its form in a real solid, liquid or vapour. Molecules are chosen to fill series, and some have never been made.", "series": ["Loss of X from WX6 as a radical, in the gas", "Loss of OMe from W(OMe)Z5 as a radical, in the gas"], "method": {"program": "The DFT code, in Gaussian basis sets, with all electrons and scalar relativity (X2C).", "structures": "Shapes, conformers and spins were searched with the learned potential OrbMol-v2. The lowest few of each spin were then relaxed in PBE0-D3(BJ), which also gave the harmonic vibrations. That used x2c-TZVPPall on C and H, and the energies' basis on other atoms.", "energies": "Single points on those structures, each with a search for lower electronic states, in x2c-TZVPPall (quadruple zeta from K on) with added diffuse functions, and with no counterpoise correction. Open shells are unrestricted, and so is a singlet where that lowers it. Each species has the spin that is lowest in ωB97M-V, which is the main method. ωB97M(2) is a double hybrid. Its second-order term can fail badly for a partly filled d shell, above all in the first row.", "thermal_terms": "An ideal gas at 1 bar, of rigid rotors with PBE0-D3(BJ)'s unscaled harmonic vibrations. The entropy of modes under about 100 cm⁻¹ is damped by Grimme's formula. Only one conformer counts, so entropies and free energies of floppy molecules are rough. All the methods share these terms, and the spin–orbit shift.", "charges_and_bond_orders": "Intrinsic charges and spin populations come from the DFT code's own form of intrinsic atomic orbitals, and bond orders are Wiberg–Mayer indices in similar orbitals.", "spin_orbit_coupling": "Its shift is that of self-consistent two-component PBE0, in a triple-zeta basis with spin–orbit core potentials on heavy atoms. A light degenerate radical has its first-order lowering instead, and a free F, Cl or Br atom has its hydride's shift plus that lowering (an atom's from the DFT code's built-in PBE atom)."}, "check_against_measurements": "This reaction counts as unchecked, as the check had too few cases like it. On 30 measured transition metals' bond enthalpies (nearly all to F, Cl or methyl, and none of them to Zr or Hf), ωB97M-V is off by a mean of 18 kJ/mol (4.8%), and passes the marks that were set beforehand.", "check_of_the_search": "Of 139 random reactions that were searched again, with 2.5 times the effort and other random starts, 0 of 263 species and 2 of 32 saddles came out over 4 kJ/mol lower. The largest fall in a barrier was 41 kJ/mol (13%). The reaction enthalpies moved by a mean of 0.1 kJ/mol (0.04%). That leaves out 1 whose repeat hadn't ended.", "products_less_reactants": {"enthalpy_at_298_K_kJ_per_mol": {"ωB97M-V": 304.3, "PBE0-D3(BJ)": 303.5, "r²SCAN-D4": 334.7, "ωB97M(2)": 328.1}, "agreement": "The 4 values agree on its sign. They span 31 kJ/mol, or 10% of ωB97M-V's.", "no_value": {"CCSD(T)": "A run failed, or lacked memory."}, "its_parts_kJ_per_mol": {"ωB97M-V electronic energy": 321.4, "spin–orbit shift": -3.5, "PBE0-D3(BJ) zero-point energy": -16.8, "heating to 298 K": 3.2}, "PBE0-D3(BJ)_entropy_at_298_K_J_per_mol_K": 195, "ωB97M-V_Gibbs_energy_at_1_bar_kJ_per_mol": {"298 K": 246, "500 K": 206, "700 K": 166}, "D3(BJ)_dispersion's_part_of_PBE0's_value_kJ_per_mol": 14.2}, "the_broken_bond_in_PBE0-D3(BJ)": {"ligand": "OMe", "distances_Å": {"W–O": 1.907}, "bond_order": 0.82, "relaxed_force_constant_N_per_m": 315, "ligand's_intrinsic_charge_e": -0.35, "ligand's_Bader_charge_e": -0.55, "electronic_energy_to_part_the_unrelaxed_fragments_kJ_per_mol": 429, "their_relaxation_afterwards_kJ_per_mol": {"the rest": -104, "the ligand": -5}}, "ceilings_on_the_rate": {"method": "A rough ceiling, as no path was searched: the equilibrium constant, times the rate at which the two products would rejoin if every collision of hard spheres 5 Å across did so, and at most kT/h. A barrier to rejoining, a change of spin or the need to line up makes the real rate lower, perhaps by powers of ten. It's the forward rate alone, in the high-pressure limit, so a small molecule at a reactor's pressure can be far slower, and a surface far faster. The rates aren't checked against measurements, and an error of 10 kJ/mol changes one 8-fold at 300 °C. The methods share their entropies, whose error can be tenfold too, and isn't in the spread.", "200 °C": {"log10_of_the_rate_per_s": {"ωB97M-V": -13.5, "PBE0-D3(BJ)": -13.4, "r²SCAN-D4": -16.8, "ωB97M(2)": -16.1}, "spread_across_methods_in_powers_of_ten": 3.5, "in_ωB97M-V": {"set_by": "the products' parting", "ΔH_kJ_per_mol": 303, "log10_of_the_prefactor_of_exp(−ΔH/RT)_per_s": 20.0}}, "300 °C": {"log10_of_the_rate_per_s": {"ωB97M-V": -7.6, "PBE0-D3(BJ)": -7.5, "r²SCAN-D4": -10.4, "ωB97M(2)": -9.8}, "spread_across_methods_in_powers_of_ten": 2.8, "in_ωB97M-V": {"set_by": "the products' parting", "ΔH_kJ_per_mol": 302, "log10_of_the_prefactor_of_exp(−ΔH/RT)_per_s": 20.0}}, "400 °C": {"log10_of_the_rate_per_s": {"ωB97M-V": -3.5, "PBE0-D3(BJ)": -3.4, "r²SCAN-D4": -5.9, "ωB97M(2)": -5.4}, "spread_across_methods_in_powers_of_ten": 2.4, "in_ωB97M-V": {"set_by": "the products' parting", "ΔH_kJ_per_mol": 301, "log10_of_the_prefactor_of_exp(−ΔH/RT)_per_s": 19.9}}}, "species": [{"species": "W(OMe)6", "name": "hexamethoxotungsten", "formula": "C6H18O6W", "spin": "singlet", "starts_relaxed": {"by the learned potential": 48, "by DFT, until clearly higher": 2}, "in_PBE0-D3(BJ)": {"bonds_to_the_centre": [{"ligand": "OMe", "count": 4, "distances_Å": {"W–O": 1.906}, "bond_order": 0.82, "relaxed_force_constant_N_per_m": 315, "ligand's_intrinsic_charge_e": -0.35}, {"ligand": "OMe", "count": 2, "distances_Å": {"W–O": 1.887}, "bond_order": 0.89, "relaxed_force_constant_N_per_m": 340, "ligand's_intrinsic_charge_e": -0.31}], "angles_degrees": {"O–W–O": [84, 86, 87, 88, 90, 100, 101, 168, 170]}, "centre's_charge_e": {"intrinsic": 2.02, "Bader": 3.21}, "dipole_moment_D": 0.23, "highest_filled_level_eV": -7.51, "orbital_gap_eV": 5.98, "zero_point_energy_kJ_per_mol": 663.2, "entropy_at_298_K_J_per_mol_K": 613, "strongest_harmonic_infrared_bands_[cm⁻¹,km/mol]": [[555, 754], [1129, 534], [1145, 424], [1185, 354], [3009, 284]], "atoms_Å": "W 0.000 0.000 0.000; C 2.023 -2.028 0.832; O 0.825 -1.708 0.193; H 2.855 -1.489 0.365; H 1.993 -1.752 1.892; H 2.202 -3.103 0.746; C -0.534 -1.896 -2.320; O -0.451 -0.643 -1.716; H 0.292 -2.533 -1.992; H -1.476 -2.388 -2.053; H -0.499 -1.771 -3.404; C 2.338 1.880 0.137; O 1.727 0.724 -0.344; H 2.585 1.753 1.197; H 3.256 2.070 -0.424; H 1.676 2.747 0.048; C -0.472 2.399 -1.749; O -0.673 1.689 -0.566; H -0.866 3.412 -1.640; H -0.991 1.899 -2.574; H 0.592 2.452 -2.006; C -0.290 0.006 3.030; O 0.323 0.350 1.827; H -1.377 0.060 2.932; H 0.047 0.692 3.810; H -0.020 -1.015 3.320; C -2.978 -0.162 -0.007; O -1.755 -0.426 0.611; H -3.107 0.918 -0.140; H -3.789 -0.543 0.618; H -3.032 -0.633 -0.994"}}, {"species": "W(OMe)5", "name": "pentamethoxotungsten", "formula": "C5H15O5W", "spin": "doublet", "⟨S²⟩_in_ωB97M-V": 0.753, "starts_relaxed": {"by the learned potential": 40, "by DFT, until clearly higher": 1}, "in_PBE0-D3(BJ)": {"bonds_to_the_centre": [{"ligand": "OMe", "count": 1, "distances_Å": {"W–O": 1.94}, "bond_order": 0.79, "relaxed_force_constant_N_per_m": 326, "ligand's_intrinsic_charge_e": -0.42}, {"ligand": "OMe", "count": 2, "distances_Å": {"W–O": 1.886}, "bond_order": 0.92, "relaxed_force_constant_N_per_m": 393, "ligand's_intrinsic_charge_e": -0.35}, {"ligand": "OMe", "count": 1, "distances_Å": {"W–O": 1.858}, "bond_order": 0.95, "relaxed_force_constant_N_per_m": 390, "ligand's_intrinsic_charge_e": -0.32}, {"ligand": "OMe", "count": 1, "distances_Å": {"W–O": 1.926}, "bond_order": 0.81, "relaxed_force_constant_N_per_m": 351, "ligand's_intrinsic_charge_e": -0.39}], "angles_degrees": {"O–W–O": [88, 89, 90, 92, 93, 118, 120, 122, 175]}, "centre's_charge_e": {"intrinsic": 1.82, "Bader": 2.8}, "centre's_intrinsic_spin_population": 0.89, "dipole_moment_D": 1.16, "highest_filled_level_eV": -4.71, "orbital_gap_eV": 3.33, "zero_point_energy_kJ_per_mol": 551.0, "entropy_at_298_K_J_per_mol_K": 575, "strongest_harmonic_infrared_bands_[cm⁻¹,km/mol]": [[554, 213], [1092, 323], [1105, 630], [3002, 199], [3031, 251]], "atoms_Å": "W 0.000 0.000 0.000; C -1.371 2.407 -1.278; O -1.406 1.233 -0.516; H -2.084 3.132 -0.872; H -0.371 2.851 -1.279; H -1.658 2.199 -2.315; C 2.622 1.455 -0.081; O 1.233 1.389 -0.329; H 3.010 0.501 0.278; H 2.814 2.230 0.666; H 3.129 1.733 -1.008; C -1.505 -1.266 -2.278; O -0.439 -1.183 -1.364; H -2.209 -0.444 -2.123; H -2.022 -2.218 -2.141; H -1.109 -1.223 -3.295; C -1.893 0.532 2.279; O -0.770 -0.102 1.711; H -2.559 -0.231 2.689; H -2.428 1.125 1.535; H -1.562 1.180 3.094; C 1.359 -2.250 1.441; O 1.441 -1.111 0.633; H 2.342 -2.475 1.864; H 0.646 -2.100 2.260; H 1.032 -3.115 0.852"}}, {"species": "OMe", "name": "methoxyl radical", "formula": "CH3O", "smiles": "C[O]", "spin": "doublet", "⟨S²⟩_in_ωB97M-V": 0.754}], "run_times": ["search over shapes, conformers and spins, with the learned potential OrbMol-v2, 3 runs (5 to 31 atoms): 16 to 481 s each on 4 vCPUs (AMD EPYC, Intel Xeon).", "PBE0-D3(BJ) relaxations and vibrations, in the DFT code, 2 runs (26 to 31 atoms): 629 to 643 s each on 16 vCPUs (AMD EPYC).", "single points in four functionals, with PBE0's charges and bond orders, in the DFT code, 3 runs (26 to 31 atoms): 214 to 379 s each on 16 vCPUs (AMD EPYC).", "PBE0-D3(BJ) relaxation along soft imaginary modes, and vibrations, in the DFT code (26 atoms): 1,225 s on 16 vCPUs (AMD EPYC).", "PBE0-D3(BJ) relaxations and vibrations, in the DFT code (5 atoms): 26 s on 4 vCPUs (AMD EPYC).", "single points in four functionals, with PBE0's charges and bond orders, in the DFT code (5 atoms): 17 s on 4 vCPUs (AMD EPYC).", "PBE0 single points without and with spin–orbit coupling, in the DFT code (31 atoms): 32 s on 16 vCPUs (AMD EPYC).", "CCSD(T) in a triple-zeta basis, and MP2 in a quadruple-zeta one, in the DFT code (31 atoms): 97 s on one H100.", "PBE0 single points without and with spin–orbit coupling, in the DFT code (26 atoms): 528 s on 8 vCPUs (Intel Xeon).", "CCSD(T), not tried on CPUs once it had given no value on a GPU: 1 s on 4 vCPUs (AMD EPYC).", "PBE0 single points without and with spin–orbit coupling, in the DFT code (5 atoms): 7 s on 4 vCPUs (AMD EPYC).", "CCSD(T) in a triple-zeta basis, and MP2 in a quadruple-zeta one, in the DFT code (5 atoms): 16 s on 4 vCPUs (AMD EPYC).", "PBE0-D3(BJ) single points of the two unrelaxed fragments, in the DFT code (26 atoms): 39 s on 8 vCPUs (AMD EPYC)."]}